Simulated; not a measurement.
{"material": "amorphous Si₉₃Al₇ oxynitride with 62% N", "family": "silicate glasses and oxynitrides", "design": {"base": "Si", "second": "Al", "second_percent": 7, "third": null, "third_percent": 0, "fourth": null, "fourth_percent": 0, "nitrogen": 62}, "nominal_atomic_percent": {"Al": 2.8, "N": 37.2, "O": 22.8, "Si": 37.2}, "method": "One cell of this glass, which learned potentials quenched from the melt and DFT then relaxed. One cell's values scatter about the glass's. Springs kept the hot anions from pairing. So fast a quench leaves more disorder than a real glass has, and the composition may really crystallise or unmix. VASP then calculated the cells in r²SCAN+rVV10 at one k-point, without spin. A cell counts as relaxed if no force is over 0.15 eV/Å. A learned potential proposes how the ions follow a strain or a field, and directions in which it slides are pinned. That can leave one cell's modulus a fifth too high. The moduli are Voigt's averages, an upper bound. Neighbours are counted within 1.32 times the cation's usual distance to its three nearest anions, and their means are over the cations. The mean bond length averages each kind of bond's median. The formation energy is from the elements' crystals and molecules, whose runs had their own cutoff and k-meshes, with no correction. The electrons' responses are plain r²SCAN's. The spectrum is of independent electrons on a finer mesh, with the empty bands raised by HSE06's shift. Tauc's line is fitted where α is 30,000 to 200,000 per cm, and no gap is given where it ends well below the cells' lowest transitions. The index is at 633 nm, from ε∞ in a finite field, with that spectrum's dispersion.", "check_against_measurements": {"summary": "Against measurements on dense films and bulk glasses of oxides and oxynitrides, this method's mean error, and its root-mean-square error in a change, were: density 1% low and 5% (45 cases); Young's modulus 18% low and 21% (29 cases); index 1% high and 3% (34 cases); dielectric constant κ 3% low and 37% (76 cases); Tauc gap 13% low and 23% (31 cases, and 1 with no value). Over amorphous materials of all sorts, they were 1% high and 2% for 50 bond lengths, and 1% high and 13% for 53 coordination numbers. No formation energy or thermal conductivity was compared.", "properties": {"density": {"bar": "met", "least_change_taken_as_resolved": "12%"}, "Young's modulus": {"bar": "missed, with an error in a change of 21% (23% among films), against a bar of 11% and 64% for predicting no change", "least_change_taken_as_resolved": "26%"}, "refractive index": {"bar": "missed, with an error in a change of 4.1% among films, against a bar of 3.5% and 19% for predicting no change", "least_change_taken_as_resolved": "7%"}, "dielectric constant κ": {"bar": "missed, with an error in a change of 37% (45% among films), against a bar of 15% and 90% for predicting no change", "least_change_taken_as_resolved": "45%"}, "Tauc gap": {"bar": "missed, with an error in a change of 23%, against a bar of 9% and 39% for predicting no change", "least_change_taken_as_resolved": "26%"}, "mean bond length": {"bar": "missed, with an error in a change of 2.7% among films, against a bar of 2% and 22% for predicting no change", "least_change_taken_as_resolved": "4%"}, "mean coordination number": {"bar": "missed, with an error in a change of 13% (15% among films), against a bar of 10% and 69% for predicting no change", "least_change_taken_as_resolved": "17%"}}}, "atoms_in_the_cell": {"Al": 2, "N": 38, "O": 22, "Si": 38}, "density_g_per_cm3": 2.938, "youngs_modulus_gpa": 203.091, "mean_coordination": 4.05, "mean_bond_length_angstrom": 1.722, "formation_energy_ev_per_atom": -1.688, "static_dielectric_constant": 7.389, "refractive_index": 1.872, "tauc_gap_ev": 5.153, "bulk_modulus_gpa": 127.38, "shear_modulus_gpa": 82.272, "electronic_dielectric_constant": 3.426, "hse06_gap_between_levels_at_gamma_ev": 4.77, "failures": [], "structure_from_the_learned_potential": {"cubic_cell_side_angstrom": 10.454, "positions_angstrom": {"Al": [[4.871, 7.325, 1.528], [1.762, 9.261, 9.599]], "N": [[5.354, 6.347, 2.965], [2.142, 7.485, 9.583], [6.012, 8.031, 0.268], [3.015, 9.597, 3.499], [8.965, 6.839, 5.048], [1.776, 5.137, 0.569], [6.238, 4.991, 8.991], [3.664, 4.027, 2.144], [7.718, 9.25, 4.532], [4.468, 5.968, 0.11], [8.802, 4.48, 9.623], [10.418, 6.161, 8.188], [0.021, 0.496, 7.896], [3.368, 2.048, 4.367], [2.245, 9.881, 0.793], [3.132, 2.464, 7.174], [3.951, 3.309, 9.85], [1.191, 1.022, 2.952], [6.649, 10.222, 1.982], [10.094, 3.672, 1.481], [9.9, 6.629, 0.5], [9.363, 1.579, 10.261], [8.554, 8.856, 1.639], [7.39, 2.487, 8.243], [3.336, 5.092, 4.757], [6.098, 6.046, 5.724], [2.71, 10.195, 6.158], [0.012, 9.518, 5.203], [7.705, 10.053, 9.334], [1.875, 2.34, 0.835], [6.425, 8.625, 6.933], [7.784, 7.168, 9.005], [0.92, 1.42, 5.653], [0.506, 4.972, 5.621], [4.202, 7.645, 5.438], [8.354, 4.818, 6.947], [3.074, 7.456, 1.712], [4.118, 1.13, 1.805]], "O": [[9.018, 2.136, 6.077], [7.179, 0.451, 6.615], [1.445, 3.614, 3.325], [4.964, 7.097, 8.22], [2.938, 0.825, 9.386], [6.497, 2.643, 5.573], [9.178, 0.618, 3.389], [1.367, 7.075, 4.778], [6.094, 4.237, 1.117], [2.406, 6.251, 7.136], [0.628, 8.472, 2.214], [5.405, 4.052, 3.817], [0.018, 5.865, 2.91], [0.135, 3.365, 7.728], [6.366, 1.698, 0.281], [7.873, 4.431, 4.276], [6.696, 2.136, 2.926], [5.217, 1.113, 8.521], [1.242, 8.706, 7.73], [10.306, 9.29, 10.066], [8.966, 8.717, 7.085], [5.117, 10.118, 5.016]], "Si": [[2.806, 3.738, 0.671], [5.856, 1.26, 1.79], [6.667, 1.232, 9.21], [10.451, 6.187, 4.474], [0.866, 2.567, 2.198], [2.8, 6.521, 0.326], [5.991, 6.745, 9.463], [0.258, 5.333, 1.408], [7.163, 9.196, 0.661], [2.865, 0.943, 0.578], [1.427, 7.055, 8.14], [6.745, 3.247, 4.114], [6.538, 9.762, 5.672], [2.715, 1.526, 5.907], [9.042, 8.544, 5.437], [5.188, 4.44, 10.169], [3.681, 9.254, 5.066], [3.808, 2.02, 8.579], [3.052, 3.691, 3.737], [9.423, 3.162, 0.037], [10.391, 1.954, 6.946], [8.063, 9.918, 2.966], [9.204, 6.204, 9.442], [10.118, 4.827, 7.096], [7.517, 2.003, 6.615], [2.059, 5.805, 5.616], [0.153, 0.524, 4.246], [7.602, 4.193, 8.397], [3.008, 0.854, 3.187], [5.392, 7.32, 6.681], [7.742, 5.585, 5.493], [5.167, 4.765, 2.35], [4.755, 6.179, 4.564], [9.542, 0.224, 9.366], [7.693, 8.614, 8.084], [0.993, 9.976, 6.609], [2.249, 8.833, 2.13], [9.997, 8.266, 1.043]]}}, "structure_relaxed_by_dft": {"cubic_cell_side_angstrom": 10.426, "positions_angstrom": {"Al": [[4.865, 7.321, 1.533], [1.787, 9.268, 9.55]], "N": [[5.369, 6.336, 2.949], [2.149, 7.478, 9.563], [5.982, 8.016, 0.257], [3.004, 9.571, 3.498], [8.945, 6.815, 5.036], [1.766, 5.121, 0.565], [6.211, 4.977, 8.954], [3.664, 4.014, 2.131], [7.697, 9.211, 4.511], [4.462, 5.945, 0.118], [8.771, 4.467, 9.598], [10.392, 6.146, 8.173], [0.014, 0.498, 7.879], [3.369, 2.045, 4.354], [2.251, 9.841, 0.796], [3.135, 2.479, 7.148], [3.938, 3.277, 9.825], [1.181, 1.02, 2.942], [6.611, 10.191, 1.977], [10.05, 3.661, 1.494], [9.871, 6.612, 0.506], [9.318, 1.571, 10.242], [8.535, 8.855, 1.614], [7.36, 2.478, 8.218], [3.339, 5.079, 4.741], [6.087, 6.024, 5.714], [2.714, 10.172, 6.154], [0.012, 9.495, 5.185], [7.676, 10.022, 9.31], [1.848, 2.33, 0.816], [6.403, 8.599, 6.913], [7.756, 7.143, 8.984], [0.921, 1.406, 5.642], [0.517, 4.956, 5.605], [4.194, 7.624, 5.414], [8.341, 4.804, 6.925], [3.07, 7.419, 1.73], [4.096, 1.139, 1.791]], "O": [[8.999, 2.152, 6.056], [7.179, 0.442, 6.596], [1.451, 3.609, 3.307], [4.924, 7.078, 8.198], [2.89, 0.798, 9.34], [6.469, 2.636, 5.559], [9.135, 0.631, 3.381], [1.376, 7.068, 4.77], [6.098, 4.217, 1.107], [2.409, 6.235, 7.124], [0.625, 8.45, 2.22], [5.39, 4.053, 3.809], [0.034, 5.854, 2.908], [0.154, 3.358, 7.722], [6.345, 1.695, 0.277], [7.862, 4.413, 4.258], [6.676, 2.127, 2.92], [5.19, 1.078, 8.506], [1.241, 8.689, 7.712], [10.284, 9.267, 10.035], [8.942, 8.683, 7.069], [5.112, 10.103, 4.994]], "Si": [[2.79, 3.722, 0.666], [5.828, 1.259, 1.785], [6.648, 1.22, 9.183], [0.006, 6.172, 4.468], [0.852, 2.561, 2.19], [2.791, 6.504, 0.332], [5.946, 6.721, 9.444], [0.252, 5.317, 1.407], [7.133, 9.176, 0.651], [2.841, 0.937, 0.57], [1.428, 7.041, 8.128], [6.726, 3.239, 4.101], [6.527, 9.729, 5.652], [2.718, 1.528, 5.891], [9.025, 8.516, 5.42], [5.18, 4.411, 10.135], [3.676, 9.236, 5.058], [3.79, 2.0, 8.553], [3.058, 3.681, 3.724], [9.37, 3.155, 0.055], [10.371, 1.955, 6.93], [8.031, 9.891, 2.949], [9.171, 6.189, 9.422], [10.102, 4.813, 7.081], [7.497, 1.997, 6.595], [2.069, 5.791, 5.605], [0.148, 0.523, 4.229], [7.578, 4.185, 8.366], [2.999, 0.854, 3.176], [5.367, 7.296, 6.666], [7.73, 5.566, 5.476], [5.165, 4.76, 2.33], [4.758, 6.157, 4.545], [9.507, 0.219, 9.344], [7.666, 8.584, 8.065], [0.993, 9.959, 6.593], [2.246, 8.8, 2.136], [9.976, 8.245, 1.038]]}}, "run_times": ["melt and quench on the learned potential PET-MAD-S 1.6, 2 runs (100 atoms): 2,916 to 2,940 s each on 4 vCPUs (Intel Xeon).", "r²SCAN+rVV10 relaxation in VASP, 6 runs (100 atoms): 164 to 384 s each on 16 vCPUs (AMD EPYC, Intel Xeon).", "r²SCAN response to a field in VASP, 4 runs (100 atoms): 419 to 897 s each on 16 vCPUs (AMD EPYC, Intel Xeon).", "r²SCAN+rVV10 force constants in VASP, 4 runs (100 atoms): 369 to 629 s each on 16 vCPUs (AMD EPYC, Intel Xeon).", "r²SCAN+rVV10 elastic constants in VASP, 6 runs (100 atoms): 476 to 677 s each on 16 vCPUs (AMD EPYC, Intel Xeon).", "HSE06 levels in VASP, 4 runs (100 atoms): 83 to 130 s each on 16 vCPUs (AMD EPYC, Intel Xeon).", "r²SCAN optical spectrum in VASP, 4 runs (100 atoms): 306 to 553 s each on 16 vCPUs (AMD EPYC, Intel Xeon).", "melt and quench on the learned potential PET-MAD-S 1.6 (with VASP's single points, to correct its pressure), 4 runs (100 atoms): 5,950 to 6,187 s each on 4 vCPUs (AMD EPYC)."]}